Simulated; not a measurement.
{"formula": "Sr6TaO8", "space_group": "Fm-3m", "property": "pair of antisites", "of": {"defect": "Sr and Ta on each other's sites", "charge": 0}, "method": {"name": "r²SCAN supercell, relaxed in a fixed cell", "program": "dft", "known_error": "It wasn't checked against measurement; in our tests larger cells changed it by up to 0.52 eV, and may change it by more where the two atoms aren't neighbours or leave their sites."}, "notes": ["Two nearby atoms of unlike elements, from among Sr and Ta, were exchanged in a ferromagnetic supercell of 60 atoms that repeats every 10.2 Å, and all atoms were relaxed in the fixed cell.", "The values leave out spin–orbit coupling.", "The remaining notes are on the crystal's structure and ground state.", "Without a U, r²SCAN can turn an insulating oxide or halide with moments into a metal.", "r²SCAN can give a metal moments that are too large, or that the real one lacks, and can choose the wrong order."], "caution": "The crystal's structure or ground state is in some doubt; see the notes after the results.", "values": {"energy_to_exchange_two_nearby_atoms_eV": 3.06}, "structure": {"cell": {"a": 10.187}, "sites": [["Sr", "24d", 0, 0.25, 0.25], ["Ta", "4a", 0, 0, 0], ["O", "8c", 0.25, 0.25, 0.25], ["O", "24e", 0.1972, 0, 0]], "relaxed_in": "r²SCAN", "starting_structure": "a calculated one from the Alexandria database"}, "ground_state": {"method": "r²SCAN", "program": "dft", "energy_above_hull_meV_per_atom": 63, "magnetic_order": "ferromagnetic", "kind_of_order_is_decided_in_this_method": false}, "notes_on_the_results": {"notes": ["The pair is Sr–Ta (3.60 Å), whose exchange takes 3.06 eV.", "The mean distance to the atoms that were nearest to each site goes from 2.58 to 2.27 Å with Ta on Sr's site (6 O, which end at 2.03 to 2.42 Å) and from 2.01 to 2.51 Å with Sr on Ta's site (6 O). The distances that shorten by 0.4 Å or more, to under 3.6 Å, are 2 O–Ta from 2.60 to 2.03 Å, 4 O–O from 3.64 to 3.15 Å and 2 O–O from 4.36 to 3.35 Å. In all, 2 O move by 0.8 Å.", "The exchanged atoms' moments: Ta −0.6 μB, against +0.0 on its own site. Each is counted in a sphere whose size follows the atom's shortest bond, so part of a change can come from that. It changes the crystal's net moment by −4.55 μB.", "A learned potential (PET-OMat) gave DFT its first guess, and found no other low minimum by pushing the atoms around this pair, leaving aside any in which it goes back.", "The remaining notes are on the crystal's structure and ground state.", "The magnetic order is undecided, since a rougher run with opposed spins, which are slight within the atomic spheres, ended near or below parallel spins and wasn't followed up.", "The ground state's Fermi level lies about 1.1 eV above a gap of about 3.3 eV, with 1 electron between them for every 15 atoms."]}, "run_times": {"this_property": ["The learned potential PET-OMat, relaxations of a supercell with an antisite pair (60 atoms, 1 defect position): 41 s on 16 vCPUs (Intel Xeon).", "r²SCAN relaxation in a fixed cell, 3 runs (60 atoms, 3×3×3 k-mesh, spin-polarised): from 83 s (5 steps) to 1.8 min (4 steps) on 16 vCPUs (AMD EPYC), summing to 4.8 min.", "r²SCAN single point, 3 runs (spin-polarised): from 12 s (15 atoms, 8×8×8 k-mesh) to 5.5 min (60 atoms, 128 k-points) on 16 vCPUs (AMD EPYC), summing to 7.2 min.", "r²SCAN single point (15 atoms, 108 k-points, spin-polarised): 11 s on 4 vCPUs (AMD EPYC).", "Together these used 3.4 vCPU-hours.", "Its runs, timed or not, include those on the perfect crystal."]}}